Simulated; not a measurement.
{"formula": "Co3Sn2Se2", "space_group": "R-3m", "property": "optical response and colour of a metal", "method": {"name": "r²SCAN", "program": "dft", "known_error": "In our tests on 21 metals, its reflectance near 633 nm missed the measured one by 4 percentage points in the median, but by 19 to 28 in copper, TiN and AuAl₂, and in an earlier test by 38 in VN."}, "notes": ["The spectrum is that of independent particles, without local fields or spin–orbit coupling. The free electrons' damping isn't calculated, but taken as 0.1 eV. The transitions between bands are smeared by 0.1 eV, and their lifetimes, which would smooth peaks and dips, are left out.", "A reflectance is a flat surface's at normal incidence, and the colour is that of its mirror reflection in daylight. They and ε are means over polarisations. The film is free-standing and has that mean ε, and the sunlight is AM1.5G. The sphere is far smaller than the wavelength, and a value for a range is a mean over photon energy. The dip is the lowest clear local minimum from 390 to 750 nm, and its place is only rough.", "These are the figures of the magnetic order that is given, and can change much with that order. The plasma energy and colour can be far off if the moments are false.", "The lowest plasmon is taken as the first energy at which ε₁ rises through zero with an ε₂ under 2, or under 5 if that zero is sharp. The strongest peak of energy loss can lie far higher. Over 8 eV ε₁ often grazes zero, so the plasmon can be many eV wide, and another zero could have counted. Its energy hasn't been tested against measurement.", "The remaining notes are on the crystal's structure and ground state.", "r²SCAN can give a metal moments that are too large, or that the real one lacks, and can choose the wrong order.", "r²SCAN puts the magnetic metals Cr, Fe and Co too low in energy beside many of their compounds, so this crystal's energy above the hull may be too high."], "structure": {"cell": {"a": 5.424, "c": 13.614}, "sites": [["Co", "9d", 0.5, 0, 0.5], ["Sn", "3a", 0, 0, 0], ["Sn", "3b", 0, 0, 0.5], ["Se", "6c", 0, 0, 0.2861]], "relaxed_in": "r²SCAN", "starting_structure": "a calculated one from the Alexandria database"}, "values": {"unscreened_plasma_energy_of_free_electrons_eV": 1.7, "least_unscreened_plasma_energy_over_polarisations_eV": 1.54, "polarisation_of_plasmon_and_onset": "along c", "lowest_plasmon_eV": 18.64, "interband_onset_eV": null, "reflectance_percent": {"450 nm": 45, "550 nm": 45, "633 nm": 46, "650 nm": 47}, "permittivity_at_633_nm": {"ε1": 8.9, "ε2": 17}, "dip_in_reflectance": {"wavelength_nm": 430, "reflectance_percent": 44}, "interband_ε2": {"0.5 eV": 22, "0.75 eV": 21, "1 eV": 20, "1.25 eV": 20, "1.5 eV": 20, "2 eV": 16, "3 eV": 16, "5 eV": 11}, "colour_CIELAB": {"L*": 73, "a*": 0, "b*": 0, "C*": 0}, "sunlight_absorbed_by_an_opaque_piece_percent": 53, "daylight_through_a_10_nm_film_percent": 27, "width_of_hyperbolic_range_eV": 0.0, "absorption_of_a_small_sphere_in_water_um2_per_um3": {"400 to 700 nm": 10, "700 to 1350 nm": 4.3}, "mean_interband_ε2_from_800_to_2500_nm": 20}, "ground_state": {"method": "r²SCAN", "program": "dft", "energy_above_hull_meV_per_atom": 155, "magnetic_order": "ferromagnetic"}, "notes_on_the_results": {"notes": ["The free electrons' plasma energy is 1.70 eV (1.5 across c and 2.0 along c). The plasmon is given for light polarised along c, where the crystal conducts best. That polarisation's ε₁ first rises through zero at 0.58 eV, but with an ε₂ of 11 that is too damped to count as a plasmon. The lowest zero that is sharp, or has little loss, is the plasmon at 18.64 eV.", "For light polarised along c, the ε₂ of the transitions between bands is already over 1 at 0.3 eV, the lowest energy that is looked at, so no onset is given. A clear window, in which it stays under 1 just above the plasmon, is looked for only where the plasmon lies under 5 eV.", "At 633 nm, depending on the polarisation, it reflects 49% across c and 40% along c, a contrast of 10 points by the unrounded values.", "The absorption of a small sphere of it in water has no strong, clear peak between 0.5 and 5 eV, but rises to 47 μm² per μm³ by 5 eV. The sphere's plasmon needs ε₁ near −3.5 and a small ε₂.", "From 4.50 eV to 5.35 eV, ε₁ is negative for one polarisation and positive for another, and that is the widest of several such stretches. But to count as hyperbolic it has to be larger in size than ε₂ in both, and no such range is 0.05 eV wide. Within that stretch it comes nearest at 5.15 eV, where ε is −0.65 + 9.9i across c and 0.85 + 13i along c."]}, "run_times": {"this_property": ["r²SCAN single point with independent-particle optics (7 atoms, 1,024 k-points, 108 bands, k·p interpolation between the k-points, spin-polarised): 99 s on 16 vCPUs (Intel Xeon)."]}}